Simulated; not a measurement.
{"formula": "Rh3Pt", "space_group": "Pm-3m", "property": "electric field gradients and quadrupole couplings", "method": {"name": "r²SCAN", "program": "dft", "known_error": "In our tests on 74 crystals, 83 quadrupole couplings of various elements lay typically 10% from the measured ones, and within 25% four times in five, though small ones can be far off."}, "notes": ["The gradients are for atoms at rest. Vzz is the tensor's principal value of largest size.", "Spin–orbit coupling is left out, which can move the gradients at and beside Pt. In our tests it moved some heavy elements' by next to nothing, and Bi's in Bi₂Se₃ by over half."], "caution": "Some of these results are doubtful; see the notes after them.", "structure": {"cell": {"a": 3.835}, "sites": [["Rh", "3c", 0, 0.5, 0.5], ["Pt", "1a", 0, 0, 0]], "relaxed_in": "r²SCAN", "starting_structure": "a calculated one from the Materials Project"}, "values": {"sites": {"Rh": {"Vzz_1e21_V_per_m2": 0.2, "asymmetry": 0.0, "Vzz_axis": "along ⟨100⟩"}, "Pt": {"Vzz_1e21_V_per_m2": 0.0}}}, "ground_state": {"method": "r²SCAN", "program": "dft", "energy_above_hull_meV_per_atom": 3, "magnetic_order": "none"}, "notes_on_the_results": {"notes": ["At Rh, a coarser mesh of k-points changes the gradient by 6%.", "Among the atoms of Rh, Vzz lies along 3 different directions.", "By Löwdin's projections, Rh's d orbitals hold 8.18 electrons, and dxy + dx²−y² − (dxz + dyz)/2 − dz² is −0.01, with z along the axis of Vzz. These counts move charge from anions to cations, so they compare only between sites with like neighbours, and to about 0.03 electron. A positive imbalance makes Vzz more positive, but uneven p orbitals, which aren't counted, often outweigh it."]}, "run_times": {"this_property": ["r²SCAN single point with electric field gradients, 2 runs (4 atoms): 9 s (6,750 k-points) and 17 s (19,652 k-points) on 4 vCPUs (AMD EPYC).", "r²SCAN single point (4 atoms, 3,456 k-points): 9 s on 4 vCPUs (AMD EPYC).", "Together these used 2.3 vCPU-minutes."]}}